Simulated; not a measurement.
{"formula": "RhIr4Al5", "space_group": "P4/mmm", "property": "relaxed structure and formation energy", "method": {"name": "r²SCAN", "program": "our DFT code", "known_error": "On alloys and other crystals with few anions or none in our tests, it missed measured formation enthalpies by 0.05 eV per atom and volumes by 1.5% on average. Its competing phases and elements may have used any of our builds. Put on one zero, their energies agreed within 0.13 meV per atom in nine of ten, but about one magnetic run in fifty ended in another state."}, "notes": ["A learned potential took the relaxation's first steps, and DFT finished it. No distortion of lower symmetry was looked for, except any that an order of spins or orbitals brings, so the crystal may be unstable against one.", "The values with spin–orbit coupling rest on a further run, with no atom moved. All the others leave it out. In our tests on six compounds, our DFT code and VASP differed by 0.01 eV per atom on average in the coupling's effect on the formation energy.", "The hull is built from a list of measured and predicted phases of these elements, in the same method. Most of those were relaxed by a learned potential and then loosely by DFT, which in a few left the potential's cell as it was.", "In our tests the cohesive energies of 22 transition metals missed by 0.4 eV per atom on average, and a compound carries its elements' errors in proportion.", "The states at the Fermi level are averaged over about 0.1 eV.", "A label such as Ir1 counts that element's sites, in the structure's order.", "The formation energy is relative to fcc Rh, fcc Ir and fcc Al.", "Our list of phases has no other structure of this formula, so none was compared."], "values": {"formation_energy_eV_per_atom": -1.066, "energy_above_hull_meV_per_atom": 0, "cohesive_energy_eV_per_atom": 6.26, "band_gap_eV": 0.0, "states_at_fermi_level_per_eV_per_atom": 0.19, "unenhanced_sommerfeld_coefficient_mJ_per_K2_per_mol_of_atoms": 0.44, "density_g_per_cm3": 12.51, "volume_Å3_per_atom": 13.36, "magnetic_order": "none", "formation_energy_with_spin_orbit_eV_per_atom": -1.042, "band_gap_with_spin_orbit_eV": 0.0, "states_at_fermi_level_with_spin_orbit_per_eV_per_atom": 0.19, "dimensions_of_bonding": 3, "is_polar": false, "nearest_neighbours_Å": {"Rh–Al": 2.57, "Ir–Al": 2.59}, "neighbours": {"Rh": "8 Al at 2.57 Å, 2 Ir at 2.98 Å and 4 Rh at 2.99 Å", "Ir1": "8 Al (4 at 2.59 and 4 at 2.60 Å), 1 Rh at 2.98 Å and 5 Ir (4 at 2.99 and 1 at 3.00 Å)", "Ir2": "8 Al (4 at 2.59 and 4 at 2.60 Å) and 6 Ir (4 at 2.99 and 2 at 3.00 Å)", "Al1": "8 Ir at 2.59 Å and 6 Al (4 at 2.99 and 2 at 3.01 Å)", "Al2": "4 Rh at 2.57 Å, 4 Ir at 2.60 Å and 6 Al (1 at 2.93, 4 at 2.99 and 1 at 3.01 Å)", "Al3": "8 Ir (4 at 2.59 and 4 at 2.60 Å) and 6 Al (4 at 2.99 and 2 at 3.01 Å)"}, "lowest_mixture_of_other_formulas": [{"formula": "RhIr5Al6", "space_group": "Cmmm", "share_of_atoms": 0.9, "formation_energy_eV_per_atom": -1.061, "structure_is_from": "Alexandria"}, {"formula": "RhIrAl2", "space_group": "Fm-3m", "share_of_atoms": 0.1, "formation_energy_eV_per_atom": -1.107, "structure_is_from": "the Materials Project"}], "energy_above_that_mixture_meV_per_atom": 0}, "structure": {"cell": {"a": 2.988, "c": 14.959}, "sites": [["Rh", "1a", 0, 0, 0], ["Ir", "2g", 0, 0, 0.1993], ["Ir", "2g", 0, 0, 0.3998], ["Al", "1d", 0.5, 0.5, 0.5], ["Al", "2h", 0.5, 0.5, 0.098], ["Al", "2h", 0.5, 0.5, 0.2991]], "relaxed_in": "r²SCAN", "before_relaxation": {"source": "a calculated one from the Open Quantum Materials Database", "space_group": "P4/mmm", "cell": {"a": 3.013, "c": 15.109}, "sites": [["Rh", "1a", 0, 0, 0], ["Ir", "2g", 0, 0, 0.1993], ["Ir", "2g", 0, 0, 0.3998], ["Al", "1d", 0.5, 0.5, 0.5], ["Al", "2h", 0.5, 0.5, 0.098], ["Al", "2h", 0.5, 0.5, 0.2991]]}}, "notes_on_the_results": {"notes": ["The relaxed crystal is itself among the listed phases, one from OQMD.", "No lower state came from starting with parallel or opposed spins.", "Its electrons could fill whole bands, but these overlap the next by at least 0.91 eV."]}, "run_times": {"relaxation_and_ground_state": ["The learned potential PET-MAD, first guess at the structure, which DFT may not use (10 atoms): 18 s on 4 vCPUs (AMD EPYC).", "Our DFT code, r²SCAN single point, 6 runs (10 atoms): from 8 s (288 k-points, light settings) to 17 s (288 k-points, spin-polarised, light settings) on 4 vCPUs (AMD EPYC), summing to 81 s.", "Our DFT code, r²SCAN single point, 4 runs (20 atoms, 144 k-points, spin-polarised, light settings): 9 to 15 s each on 16 vCPUs (AMD EPYC), summing to 45 s.", "Our DFT code, r²SCAN relaxation, 2 runs (10 atoms): 8 s (676 k-points, 4 steps) and 9 s (324 k-points, 5 steps) on 16 vCPUs (AMD EPYC).", "Our DFT code, r²SCAN single point with band energies (10 atoms, 324 k-points, bands at 169 k-points): 7 s on 16 vCPUs (AMD EPYC).", "Our DFT code, r²SCAN single point with density of states (10 atoms, 162 k-points, 1,296-point k-mesh for the density of states): 19 s on 4 vCPUs (AMD EPYC).", "Our DFT code, r²SCAN+SOC single point with density of states (10 atoms, 162 k-points, 1,296-point k-mesh for the density of states): 16 s on 16 vCPUs (AMD EPYC).", "Together these used 31 vCPU-minutes."]}}